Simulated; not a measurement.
{"formula": "Lu6IrO12", "space_group": "R-3", "property": "electronic permittivity and Born charges", "method": {"name": "HSE06 perturbation theory, with the ions held, on the structure from r²SCAN, in its magnetic order and averaged over that order's domains", "program": "dft", "known_error": "In our tests of HSE06 on 15 magnetic insulators, beside four in which it gave no value or didn't finish, the electronic permittivity was typically 6% from the measured one, and no crystal's mean error was much over 10%, except in two compounds of Eu, whose values were 20 and 51% too high, but no tested crystal had a moment on a 4d or 5d metal."}, "notes": ["The indices and the reflectance, at normal incidence, hold well below the gap and above the vibrations, and the polarisability is by Clausius and Mossotti's relation. A single permittivity is a mean over directions, and the single index and the reflectance follow from the mean electronic permittivity. The principal indices are listed lowest first, and the birefringence is their spread.", "Tensors have x along a and y in the plane of a and b, and a Born tensor is that of the atom at its site's listed position, with a row for each direction of the field. An element's sites are numbered in the structure's order.", "The structure's stability wasn't tested in HSE06.", "The values leave out spin–orbit coupling.", "The remaining notes are on the crystal's structure and ground state.", "With spin–orbit coupling a gap in r²SCAN is usually too narrow, so it needn't be nearer the real one than the gap without.", "The magnetic orders were compared without spin–orbit coupling, which is strong on Ir, and can change which is lowest.", "r²SCAN can choose the wrong magnetic order, or give one to a crystal that really has none."], "caution": "Some of these results are doubtful; see the notes after them.", "values": {"electronic_permittivity": 4.86, "refractive_index": 2.21, "principal_refractive_indices": [2.164, 2.226, 2.226], "birefringence": 0.062, "reflectance_below_the_gap": 0.141, "electronic_polarisability_Å3_per_formula_unit": 32.5, "electronic_permittivity_tensor": [[4.96, 0, 0], [0, 4.96, 0], [0, 0, 4.68]], "born_charges_e": [{"site": "Lu", "mean": 3.93, "tensor": [[3.84, 0.39, -0.25], [0.32, 4.08, -0.47], [-0.41, 0.2, 3.88]]}, {"site": "Ir", "mean": 7.21, "tensor": [[7.73, -0.14, 0], [0.14, 7.73, 0], [0, 0, 6.17]]}, {"site": "O1", "mean": -2.6, "tensor": [[-2.85, -0.22, -0.16], [-0.14, -2.51, 0.07], [0, -0.19, -2.43]]}, {"site": "O2", "mean": -2.54, "tensor": [[-1.84, 0.78, -0.3], [0.73, -3.3, 1.04], [-0.46, 1.34, -2.48]]}]}, "structure": {"cell": {"a": 9.59, "c": 9.107}, "sites": [["Lu", "18f", 0.0408, 0.2541, 0.6431], ["Ir", "3a", 0, 0, 0], ["O", "18f", 0.0311, 0.2217, 0.399], ["O", "18f", 0.0381, 0.1879, 0.8871]], "relaxed_in": "r²SCAN", "starting_structure": "a guess, made by putting other elements into another crystal's structure, and relaxing or resizing it with learned potentials"}, "ground_state": {"method": "r²SCAN", "program": "dft", "energy_above_hull_meV_per_atom": 0, "magnetic_order": "antiferromagnetic"}, "notes_on_the_results": {"notes": ["Where the gap without exact exchange is narrow or closed, as it is here, HSE06's electronic permittivity can be far off.", "The remaining notes are on the crystal's structure and ground state.", "The ground state's band edges weren't searched for again with spin–orbit coupling, so its gap with that may be too wide.", "Without a U, the gap in r²SCAN of a compound with moments on an open d shell can be several times too narrow."]}, "run_times": {"this_property": ["HSE06 single point (38 atoms, 18 k-points, spin-polarised): 2.6 min on 16 vCPUs (AMD EPYC).", "HSE06 DFPT permittivity and Born charges with their ground state (38 atoms, 18 k-points, spin-polarised): 2.0 h on 32 vCPUs (AMD EPYC).", "Together these used 66 vCPU-hours."]}}